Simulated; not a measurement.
{"material": "Mo₂B on ZnTe(001)", "family": "metallic compounds on III–V and II–VI semiconductors", "design": {"semiconductor": "ZnTe", "face": "(001)", "contact": "Mo2B"}, "name": "Mo₂B on ZnTe(001)", "semiconductor": "ZnTe", "semiconductor_face": "(001)", "contact": "Mo2B", "contact_structure": "relaxed from COD 1511240", "contact_space_group": "I4/mcm", "spin": "none, so any magnetic order is left out", "terminating_element": null, "segregated_element": null, "method": "Periodic cells of alternating semiconductor and contact, each with two interfaces and its own orientation of the contact, which takes the strain. The learned potential PET-MAD chose each cell's endings and arrangement. Our DFT code then relaxed all but the semiconductor's middle in r²SCAN (PAW, 480 eV). A barrier joins r²SCAN's Fermi level to the bulk's HSE06 band edges through the electrostatic potential in that middle, with spin–orbit coupling in the valence edge. It and the interface energy are means of the cell's two interfaces. The interface energy is against the bulk semiconductor and the strained contact, whose strain energy is the learned potential's, at the chemical potentials given, which are in the middle of any range that is left free, and against the pure element for any added atoms. That with no reservoir has each cell at the potentials that favour it least, of those that the two crystals allow. A relaxation has settled once its forces are under 0.12 eV/Å and the next step promises under 0.03 eV, or once they are under 0.35 eV/Å and two steps have gained under 0.03 eV.", "check_against_measurements": {"summary": "This method failed its comparison with measurements on such contacts. Against 47 published barriers of cleanly laid contacts on III–V crystals, nearly all pure metals and two on an antimony-covered face, it was 0.30 eV off (root mean square), and 0.19 eV too low on average. The difference between two contacts on one crystal was 0.22 eV off, which is worse than the 0.17 eV of predicting none, though the difference between two semiconductors under one metal did beat that. These compounds, the ordered alloys and interface energies are unchecked. So these values are this method's, and aren't known to be a real contact's.", "properties": {}}, "notes": ["with one cell, the barrier is that of the arrangement found, and another search could give a different one", "every interface is clean and at 0 K; the search lets the outer 3 to 4 Å of each crystal mix, which for a reactive metal can take up most or all of the contact, as that may be only 11 Å thick", "the search is short and can miss the lowest arrangement, and the barriers have no image lowering or band bending", "the k-mesh is shifted to leave out the zone's centre, so states at a band's very edge aren't sampled; a negative barrier means that the Fermi level lies in the band, and its size is rough", "VASP supplied the band edges' small steps from the k-mesh to the true extrema, and the spin–orbit shift", "the comparison with measurements above has no II–VI crystal; in a separate one, electron barriers on ZnS, ZnTe and CdTe were nearly 0.4 eV too low"], "caution": "Some of these results are doubtful; see the notes after them.", "electron_barrier_eV": 1.65, "hole_barrier_eV": 0.31, "hse06_band_gap_eV": 1.96, "interface_energy_J_per_m2": 1.7, "interface_energy_with_no_reservoir_J_per_m2": 2.22, "values_are": "means over the cells", "cells_without_a_result": 0, "barrier_standard_error_eV": 0.65, "barrier_standard_error_is": "from the difference between a cell's two interfaces", "chemical_potentials_against_the_elements_eV": {"Zn": -0.57, "Te": -0.57, "Mo": -0.25, "B": -0.49}, "cells": [{"contact_face": "(110)", "contact_strains_percent": [6.8, -5.9], "area_angstrom2": 74.8, "formula": "B24Mo56Te36Zn31", "electron_barrier_eV": 1.65, "hole_barrier_eV": 0.31, "interface_energy_J_per_m2": 1.7, "rough_electron_barriers_at_the_semiconductors_upper_and_lower_faces_from_the_field_in_its_middle_eV": [2.29, 1.0], "k_mesh": [4, 4, 1], "largest_force_eV_per_angstrom": 0.058, "relaxation_settled": true, "thickest_mixed_layer_angstrom": 0.0, "contact_atoms": 80, "contact_atoms_over_3.6_angstrom_from_the_semiconductors": 57, "structure_from_the_learned_potential": {"lattice_angstrom": [[8.647, 0.0, 0.0], [0.0, 8.647, 0.0], [-2.034, 3.319, 39.823]], "species": ["Mo", "Mo", "Mo", "Mo", "B", "B", "B", "B", "B", "B", "B", "B", "Mo", "Mo", "Mo", "Mo", "Mo", "Mo", "Mo", "Mo", "Mo", "Mo", "Mo", "Mo", "Te", "Te", "Te", "Te", "Zn", "Zn", "Zn", "Zn", "Te", "Te", "Te", "Te", "Zn", "Zn", "Zn", "Zn", "Te", "Te", "Te", "Te", "Zn", "Zn", "Zn", "Zn", "Te", "Te", "Te", "Te", "Zn", "Zn", "Zn", "Zn", "Te", "Te", "Te", "Te", "Zn", "Zn", "Zn", "Zn", "Te", "Te", "Te", "Te", "Zn", "Zn", "Zn", "Zn", "Te", "Te", "Te", "Te", "Zn", "Zn", "Zn", "Zn", "Te", "Te", "Te", "Te", "Zn", "Zn", "Te", "Te", "Te", "Te", "Zn", "Mo", "Mo", "Mo", "Mo", "Mo", "Mo", "Mo", "Mo", "Mo", "Mo", "Mo", "Mo", "B", "B", "B", "B", "B", "B", "B", "B", "Mo", "Mo", "Mo", "Mo", "Mo", "Mo", "Mo", "Mo", "Mo", "Mo", "Mo", "Mo", "Mo", "Mo", "Mo", "Mo", "B", "B", "B", "B", "B", "B", "B", "B", "Mo", "Mo", "Mo", "Mo", "Mo", "Mo", "Mo", "Mo", "Mo", "Mo", "Mo", "Mo"], "cartesian_positions_angstrom": [[1.853, 7.351, -17.27], [1.849, 3.03, -17.261], [6.22, 5.2, -17.227], [6.207, 0.87, -17.208], [3.86, 4.228, -16.69], [3.888, 8.556, -16.655], [8.201, 2.063, -16.625], [2.156, 0.86, -16.637], [2.166, 5.186, -16.634], [8.188, 6.385, -16.604], [6.485, 3.018, -16.583], [6.488, 7.341, -16.539], [4.186, 6.388, -15.996], [8.469, 8.546, -15.965], [4.183, 2.066, -15.968], [8.453, 4.223, -15.94], [1.198, 6.326, -14.852], [1.198, 2.0, -14.842], [5.479, 4.193, -14.832], [5.523, 8.515, -14.739], [2.695, 8.48, -14.721], [2.746, 4.179, -14.714], [7.022, 2.056, -14.591], [7.012, 6.353, -14.545], [0.196, 8.429, -13.22], [3.769, 6.34, -13.186], [3.634, 1.941, -13.192], [0.444, 4.154, -13.178], [6.502, 3.896, -12.428], [6.358, 1.264, -12.177], [6.514, 6.597, -11.836], [2.378, 6.455, -10.511], [2.162, 0.221, -9.994], [2.203, 4.045, -9.969], [6.421, 8.582, -9.953], [6.486, 4.445, -9.906], [0.065, 4.32, -8.424], [0.022, 0.007, -8.433], [4.299, 4.306, -8.389], [4.247, 0.013, -8.383], [4.321, 6.485, -6.887], [4.337, 2.16, -6.863], [0.001, 6.491, -6.905], [-0.012, 2.161, -6.893], [6.486, 2.162, -5.35], [6.486, 6.486, -5.35], [2.162, 2.162, -5.35], [2.162, 6.486, -5.35], [6.486, 4.324, -3.822], [6.486, 8.647, -3.822], [2.162, 4.324, -3.822], [2.162, 8.647, -3.822], [0.0, 0.0, -2.293], [0.0, 4.324, -2.293], [4.324, 0.0, -2.293], [4.324, 4.324, -2.293], [0.0, 2.162, -0.764], [0.0, 6.486, -0.764], [4.324, 2.162, -0.764], [4.324, 6.486, -0.764], [2.162, 6.486, 0.764], [2.162, 2.162, 0.764], [6.486, 6.486, 0.764], [6.486, 2.162, 0.764], [2.162, 8.647, 2.293], [2.162, 4.324, 2.293], [6.486, 8.647, 2.293], [6.486, 4.324, 2.293], [4.324, 4.324, 3.822], [4.324, 0.0, 3.822], [8.647, 4.324, 3.822], [8.647, 0.0, 3.822], [4.324, 6.486, 5.35], [4.324, 2.162, 5.35], [8.647, 6.486, 5.35], [8.647, 2.162, 5.35], [6.495, 2.186, 6.913], [6.496, 6.453, 6.912], [2.151, 2.192, 6.912], [2.15, 6.456, 6.91], [6.741, 8.643, 8.423], [1.88, 8.646, 8.415], [6.7, 4.321, 8.481], [1.949, 4.326, 8.49], [4.307, 8.629, 8.953], [4.328, 4.334, 9.372], [4.366, 1.908, 11.14], [4.354, 6.705, 11.164], [0.093, 2.074, 11.946], [0.093, 6.403, 11.947], [3.998, 4.284, 12.149], [2.758, 6.452, 13.396], [2.774, 2.08, 13.404], [7.155, 8.57, 13.45], [7.185, 4.245, 13.472], [5.673, 2.075, 13.537], [5.664, 6.371, 13.546], [1.338, 4.272, 13.587], [1.295, 8.593, 13.615], [4.314, -0.004, 14.632], [8.597, 2.144, 14.738], [8.581, 6.459, 14.737], [4.319, 4.316, 14.745], [6.612, 0.944, 15.366], [2.313, 3.102, 15.367], [2.312, 7.428, 15.364], [3.99, 6.488, 15.359], [4.008, 2.146, 15.367], [6.606, 5.258, 15.391], [8.304, 8.628, 15.42], [8.323, 4.305, 15.434], [6.287, 7.438, 15.998], [2.015, 0.942, 15.996], [2.003, 5.267, 16.002], [6.305, 3.107, 16.023], [0.629, 7.495, 17.292], [4.949, 5.336, 17.291], [0.635, 3.169, 17.295], [4.948, 1.004, 17.27], [7.8, 1.011, 17.379], [3.485, 7.501, 17.356], [7.801, 5.337, 17.388], [3.485, 3.172, 17.373], [6.368, 7.493, 18.666], [2.067, 5.329, 18.659], [6.37, 3.169, 18.671], [2.07, 1.006, 18.661], [4.212, 6.395, 19.279], [8.548, 4.229, 19.277], [4.233, 2.066, 19.28], [8.532, 8.554, 19.273], [2.054, 7.478, 19.291], [6.343, 5.326, 19.302], [2.038, 3.157, 19.3], [6.337, 1.003, 19.301], [4.216, 8.567, 19.926], [8.539, 6.406, 19.909], [4.214, 4.242, 19.933], [8.535, 2.079, 19.908], [2.8, 6.42, 21.278], [7.111, 4.247, 21.27], [2.798, 2.096, 21.288], [7.108, 8.569, 21.277], [1.317, 8.584, 21.19], [5.638, 6.408, 21.218], [1.322, 4.261, 21.201], [5.638, 2.086, 21.229]]}, "structure_relaxed_in_r2scan": {"lattice_angstrom": [[8.647, 0.0, 0.0], [0.0, 8.647, 0.0], [-1.967, 3.325, 39.891]], "species": ["Mo", "Mo", "Mo", "Mo", "B", "B", "B", "B", "B", "B", "B", "B", "Mo", "Mo", "Mo", "Mo", "Mo", "Mo", "Mo", "Mo", "Mo", "Mo", "Mo", "Mo", "Te", "Te", "Te", "Te", "Zn", "Zn", "Zn", "Zn", "Te", "Te", "Te", "Te", "Zn", "Zn", "Zn", "Zn", "Te", "Te", "Te", "Te", "Zn", "Zn", "Zn", "Zn", "Te", "Te", "Te", "Te", "Zn", "Zn", "Zn", "Zn", "Te", "Te", "Te", "Te", "Zn", "Zn", "Zn", "Zn", "Te", "Te", "Te", "Te", "Zn", "Zn", "Zn", "Zn", "Te", "Te", "Te", "Te", "Zn", "Zn", "Zn", "Zn", "Te", "Te", "Te", "Te", "Zn", "Zn", "Te", "Te", "Te", "Te", "Zn", "Mo", "Mo", "Mo", "Mo", "Mo", "Mo", "Mo", "Mo", "Mo", "Mo", "Mo", "Mo", "B", "B", "B", "B", "B", "B", "B", "B", "Mo", "Mo", "Mo", "Mo", "Mo", "Mo", "Mo", "Mo", "Mo", "Mo", "Mo", "Mo", "Mo", "Mo", "Mo", "Mo", "B", "B", "B", "B", "B", "B", "B", "B", "Mo", "Mo", "Mo", "Mo", "Mo", "Mo", "Mo", "Mo", "Mo", "Mo", "Mo", "Mo"], "cartesian_positions_angstrom": [[1.845, 7.41, -17.332], [1.818, 3.082, -17.271], [6.225, 5.242, -17.266], [6.17, 0.903, -17.229], [3.835, 4.245, -16.707], [3.86, 8.581, -16.673], [8.197, 2.072, -16.639], [2.107, 0.904, -16.645], [2.125, 5.231, -16.651], [8.117, 6.395, -16.538], [6.45, 3.055, -16.582], [6.449, 7.372, -16.511], [4.126, 6.419, -16.069], [8.45, 8.563, -16.006], [4.101, 2.099, -16.006], [8.425, 4.242, -15.957], [1.184, 6.35, -14.895], [1.21, 2.033, -14.837], [5.451, 4.234, -14.873], [5.48, 8.621, -14.798], [2.601, 8.451, -14.751], [2.747, 4.225, -14.714], [7.023, 2.044, -14.609], [6.84, 6.36, -14.466], [0.057, 8.4, -13.24], [4.018, 6.373, -13.22], [3.626, 1.907, -13.208], [0.414, 4.186, -13.179], [6.476, 3.797, -12.463], [6.319, 1.26, -12.182], [6.617, 6.493, -11.671], [2.435, 6.458, -10.51], [2.16, 0.231, -10.028], [2.219, 4.04, -9.989], [6.433, 8.574, -9.978], [6.489, 4.37, -9.917], [0.097, 4.322, -8.431], [0.049, 0.002, -8.443], [4.286, 4.312, -8.38], [4.24, 0.009, -8.408], [4.321, 6.491, -6.894], [4.34, 2.152, -6.875], [0.0, 6.489, -6.917], [-0.008, 2.158, -6.904], [6.486, 2.162, -5.35], [6.486, 6.486, -5.35], [2.162, 2.162, -5.35], [2.162, 6.486, -5.35], [6.486, 4.324, -3.822], [6.486, 8.647, -3.822], [2.162, 4.324, -3.822], [2.162, 8.647, -3.822], [0.0, 0.0, -2.293], [0.0, 4.324, -2.293], [4.324, 0.0, -2.293], [4.324, 4.324, -2.293], [0.0, 2.162, -0.764], [0.0, 6.486, -0.764], [4.324, 2.162, -0.764], [4.324, 6.486, -0.764], [2.162, 6.486, 0.764], [2.162, 2.162, 0.764], [6.486, 6.486, 0.764], [6.486, 2.162, 0.764], [2.162, 8.647, 2.293], [2.162, 4.324, 2.293], [6.486, 8.647, 2.293], [6.486, 4.324, 2.293], [4.324, 4.324, 3.822], [4.324, 0.0, 3.822], [8.647, 4.324, 3.822], [8.647, 0.0, 3.822], [4.324, 6.486, 5.35], [4.324, 2.162, 5.35], [8.647, 6.486, 5.35], [8.647, 2.162, 5.35], [6.495, 2.182, 6.908], [6.496, 6.452, 6.908], [2.152, 2.183, 6.907], [2.15, 6.456, 6.905], [6.751, 8.639, 8.425], [1.87, 8.642, 8.417], [6.717, 4.316, 8.485], [1.929, 4.32, 8.483], [4.309, 8.631, 8.877], [4.325, 4.347, 9.248], [4.287, 1.881, 11.189], [4.307, 6.726, 11.2], [-0.158, 2.021, 12.008], [-0.094, 6.361, 12.013], [4.028, 4.286, 12.194], [2.759, 6.439, 13.452], [2.76, 2.083, 13.463], [7.133, 8.558, 13.52], [7.177, 4.242, 13.543], [5.695, 2.122, 13.533], [5.694, 6.4, 13.547], [1.351, 4.3, 13.652], [1.317, 8.629, 13.674], [4.319, -0.004, 14.679], [8.593, 2.16, 14.816], [8.598, 6.482, 14.822], [4.322, 4.316, 14.796], [6.608, 0.987, 15.421], [2.328, 3.14, 15.431], [2.334, 7.461, 15.416], [4.03, 6.5, 15.387], [4.041, 2.157, 15.392], [6.634, 5.301, 15.457], [8.307, 8.651, 15.464], [8.339, 4.333, 15.488], [6.318, 7.469, 16.072], [2.063, 0.964, 16.073], [2.04, 5.29, 16.066], [6.345, 3.144, 16.102], [0.648, 7.529, 17.298], [4.992, 5.364, 17.293], [0.665, 3.203, 17.301], [4.99, 1.027, 17.277], [7.822, 1.022, 17.471], [3.492, 7.513, 17.434], [7.824, 5.35, 17.487], [3.503, 3.179, 17.461], [6.45, 7.559, 18.736], [2.146, 5.397, 18.72], [6.434, 3.228, 18.733], [2.128, 1.071, 18.712], [4.443, 6.381, 19.318], [8.766, 4.222, 19.313], [4.448, 2.046, 19.33], [8.748, 8.548, 19.315], [1.89, 7.551, 19.319], [6.188, 5.394, 19.338], [1.883, 3.231, 19.318], [6.176, 1.068, 19.342], [4.183, 8.554, 19.96], [8.534, 6.407, 19.957], [4.218, 4.243, 19.973], [8.527, 2.083, 19.943], [2.845, 6.453, 21.3], [7.166, 4.286, 21.311], [2.833, 2.131, 21.298], [7.159, 8.616, 21.309], [1.346, 8.609, 21.27], [5.663, 6.445, 21.312], [1.352, 4.289, 21.281], [5.648, 2.103, 21.337]]}}], "notes_on_the_results": {"notes": ["in cell 1 the two interfaces together are rich in the semiconductor's anions, as the search could choose among a face's endings and add atoms; a real contact with fewer to draw on could have another barrier", "at hole barriers under −0.01 eV the Fermi level is inside r²SCAN's own valence band, whose holes may hold the barrier up", "the search could add or remove atoms at the chemical potentials given, as if from a reservoir, and the interface energy includes what that gained; had the two crystals been their only source, with pure elements left over, the same cells would give 2.22 J/m², or less if those elements reacted in turn", "the calculated gap is 0.2 to 0.4 eV narrower than the measured one"]}, "run_times": ["structure search with the learned potential PET-MAD, 2 runs (138 to 147 atoms): 718 to 747 s each on 16 vCPUs (AMD EPYC, Intel Xeon).", "r²SCAN relaxation in our DFT code (147 atoms): 625 s on 16 vCPUs (Intel Xeon).", "r²SCAN single point in our DFT code (147 atoms): 529 s on 60 vCPUs (AMD EPYC)."]}